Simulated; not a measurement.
{"formula": "C14H18N3OP", "space_group": "Cmc2_1", "property": "Bader charges", "method": {"name": "r²SCAN+rVV10, with Bader's analysis of the density", "program": "our DFT code", "known_error": "In our tests on over 100 crystals, our DFT code's and VASP's mean charges of an element differed by 0.01 e in the median, and by about 0.3 e at most, in perchlorates, where our DFT code's match a calculation with all the electrons."}, "notes": ["Sites are numbered by element in the order of the structure's list, and are given only where an element's atoms differ by 0.05 e or more.", "A Bader charge is not an oxidation state: in a salt it's usually smaller, and in an alloy it also counts how the atoms share the space.", "Our own script averages the atoms' charges, and gives any maximum of the density on a bond between two like atoms of a non-metal or metalloid to those atoms.", "The remaining notes are on the crystal's structure and ground state.", "In a crystal of molecules, the gap in r²SCAN+rVV10 was typically 35 to 45% narrower than by G₀W₀ in our tests."], "structure": {"cell": {"a": 15.284, "b": 10.666, "c": 8.041}, "sites": [["C", "4a", 0, 0.1215, 0], ["C", "4a", 0, 0.2242, 0.273], ["C", "8b", 0.1565, 0.163, 0.6232], ["C", "8b", 0.1688, 0.4155, 0.0999], ["C", "8b", 0.1853, 0.0575, 0.7094], ["C", "8b", 0.1973, 0.3088, 0.0144], ["C", "8b", 0.2159, 0.2288, 0.5255], ["C", "8b", 0.2286, 0.4821, 0.1972], ["H", "4a", 0, 0.142, 0.8674], ["H", "4a", 0, 0.316, 0.3331], ["H", "8b", 0.0583, 0.0661, 0.03], ["H", "8b", 0.0584, 0.1736, 0.3143], ["H", "8b", 0.0672, 0.47, 0.671], ["H", "8b", 0.0894, 0.1949, 0.634], ["H", "8b", 0.141, 0.0049, 0.7882], ["H", "8b", 0.153, 0.2566, 0.9354], ["H", "8b", 0.1953, 0.3111, 0.4564], ["H", "8b", 0.2073, 0.4348, 0.7629], ["P", "4a", 0, 0.378, 0.0102], ["O", "4a", 0, 0.3668, 0.8254], ["N", "4a", 0, 0.2379, 0.0933], ["N", "8b", 0.0826, 0.4598, 0.0896]], "relaxed_in": "r²SCAN+rVV10", "starting_structure": "a measured one from the Crystallography Open Database"}, "values": {"mean_charges_e": {"C": 0.07, "H": 0.1, "P": 3.71, "O": -1.54, "N": -1.64}, "charges_of_unlike_sites_e": {"C1": 0.34, "C2": 0.34, "C3": -0.05, "C4": 0.37, "C5": -0.04, "C6": -0.04, "C7": -0.04, "C8": -0.03, "H1": 0.05, "H2": 0.04, "H3": 0.03, "H4": 0.03, "H5": 0.49, "H6": 0.04, "H7": 0.04, "H8": 0.06, "H9": 0.06, "H10": 0.07, "N1": -1.61, "N2": -1.66}, "mean_basin_volumes_Å3": {"C": 10.8, "H": 6.2, "P": 3.2, "O": 18.0, "N": 14.2}}, "ground_state": {"method": "r²SCAN+rVV10", "program": "our DFT code", "energy_above_hull_meV_per_atom": 137, "magnetic_order": "none"}, "run_times": {"this_property": ["Our DFT code, r²SCAN+rVV10 single point with Bader charges (74 atoms, 72 k-points): 63 s on 16 vCPUs (Intel Xeon)."]}}